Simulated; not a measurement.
{"formula": "RuPSe", "space_group": "P2_1/c", "property": "effective masses", "method": {"name": "r²SCAN without spin–orbit coupling or phonons, as the bare bands' conductivity masses, averaged over each edge's carriers at 300 K", "program": "The DFT code and BoltzTraP2 26.3.1", "known_error": "We have no test on the edges of a gap that may lie between d levels, whose masses depend strongly on the functional."}, "notes": ["A carrier's mass is the harmonic mean over directions.", "The distance to the next band is the least at one k-point, among the states within 0.1 eV of the edge.", "Coordinates of k are in the reciprocal axes of the conventional cell."], "caution": "Some of these results are doubtful; see the notes after them.", "values": {"electron_mass_mₑ": 1.3, "electron_masses_by_direction_mₑ": {"at 23° from the normal to the bc plane": 0.6, "at 23° from c": 2.6, "along b": 3.6}, "electron_density_of_states_mass_mₑ": 1.8, "effective_density_of_conduction_states_at_300_K_per_cm3": 6.1e+19, "conduction_bottom_at": "Γ", "distance_to_the_next_conduction_band_eV": 0.22, "hole_mass_mₑ": 0.65, "hole_masses_by_direction_mₑ": {"at 7° from a": 0.31, "along b": 1.2, "at 7° from the normal to the ab plane": 2.0}, "hole_density_of_states_mass_mₑ": 0.85, "effective_density_of_valence_states_at_300_K_per_cm3": 2e+19, "valence_top_at": "zone-boundary point k = (0.5, 0, 0)", "distance_to_the_next_valence_band_eV": 0.67}, "structure": {"cell": {"a": 5.936, "b": 5.948, "c": 6.017, "beta": 112.02}, "sites": [["Ru", "4e", 0.2355, 0.0099, 0.2102], ["P", "4e", 0.3553, 0.1283, 0.6202], ["Se", "4e", 0.1657, 0.6235, 0.308]], "relaxed_in": "r²SCAN", "starting_structure": "a calculated one from the Materials Project"}, "ground_state": {"method": "r²SCAN", "program": "dft", "energy_above_hull_meV_per_atom": 157, "magnetic_order": "none"}, "notes_on_the_results": {"notes": ["The gap of these bands, 0.33 eV, is well under HSE06's with spin–orbit coupling, 0.83, but HSE06 can overstate the gaps of such compounds, so either may be the nearer.", "The remaining notes are on the crystal's structure and ground state.", "The crystal lies 157 meV per atom above another structure of this formula, one from our own calculations in space group P2_1/c too but with its atoms arranged differently.", "In r²SCAN, a gap as narrow as this crystal's is often half the real one, or less."]}, "run_times": {"this_property": ["r²SCAN single point with band energies, 5 runs (12 atoms, 120 k-points): from 10 s (bands at 90 k-points) to 22 s (bands at 295 k-points) on 16 vCPUs, summing to 78 s.", "BoltzTraP2, band interpolation and Boltzmann transport (12 atoms, 4 bands, 609 irreducible k-points): 7 s on 4 vCPUs (AMD EPYC).", "Together these used 21 vCPU-minutes."]}}